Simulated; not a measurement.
{"formula": "Cd4Al6PoO12", "space_group": "I-43m", "property": "Bader charges", "method": {"name": "r²SCAN, with Bader's analysis of the density", "program": "our DFT code", "known_error": "In our tests on over 100 crystals, our DFT code's and VASP's mean charges of an element differed by 0.01 e in the median, and by about 0.3 e at most, in perchlorates, where our DFT code's match a calculation with all the electrons."}, "notes": ["A Bader charge is not an oxidation state: in a salt it's usually smaller, and in an alloy it also counts how the atoms share the space.", "Our own script averages the atoms' charges, and gives any maximum of the density on a bond between two like atoms of a non-metal or metalloid to those atoms.", "The values leave out spin–orbit coupling.", "The remaining notes are on the crystal's structure and ground state.", "Nearly all the compounds of Po from which the hull is built are copies of like elements' compounds, so a missing competing phase is likelier than usual.", "Without spin–orbit coupling, the gap in r²SCAN of a compound of Pb, Bi or Po can be far wider than the real one, as it is in PbTe and Bi₂Te₃.", "With spin–orbit coupling a gap in r²SCAN is usually too narrow, so it needn't be nearer the real one than the gap without."], "structure": {"cell": {"a": 9.012}, "sites": [["Cd", "8c", 0.184, 0.184, 0.184], ["Al", "12d", 0.25, 0.5, 0], ["Po", "2a", 0, 0, 0], ["O", "24g", 0.1444, 0.1444, 0.423]], "relaxed_in": "r²SCAN", "starting_structure": "a guess, made by putting other elements into another crystal's structure, with its cell estimated from like compounds, by learned potentials and a fit to DFT's volumes"}, "values": {"mean_charges_e": {"Cd": 1.14, "Al": 2.57, "Po": -0.51, "O": -1.62}, "mean_basin_volumes_Å3": {"Cd": 19.3, "Al": 3.5, "Po": 50.3, "O": 18.1}}, "ground_state": {"method": "r²SCAN", "program": "our DFT code", "energy_above_hull_meV_per_atom": 0, "magnetic_order": "none"}, "run_times": {"this_property": ["Our DFT code, r²SCAN single point with Bader charges (23 atoms, 5×5×5 k-mesh): 35 s on 4 vCPUs (Intel Xeon)."]}}